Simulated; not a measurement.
{"formula": "Li2ZnPdF8", "space_group": "Cmmm", "property": "effective masses", "method": {"name": "r²SCAN without spin–orbit coupling or phonons, as the bare bands' conductivity masses, averaged over each edge's carriers at 300 K", "program": "The DFT code and BoltzTraP2 26.3.1"}, "notes": ["A carrier's mass is the harmonic mean over directions.", "The distance to the next band is the least at one k-point, among the states within 0.1 eV of the edge.", "Coordinates of k are in the reciprocal axes of the conventional cell.", "The remaining notes are on the crystal's structure and ground state.", "In our tests on compounds of Rh, Ir, Pd, Pt or Au with oxygen or a halogen, the gap in r²SCAN was typically 30 to 50% narrower than HSE06's, which may itself be too wide."], "caution": "Some of these results are doubtful; see the notes after them.", "values": {"electron_mass_mₑ": 8.0, "electron_masses_by_direction_mₑ": {"along c": 3.0, "along a": 47, "along b": 50}, "electron_density_of_states_mass_mₑ": 14, "effective_density_of_conduction_states_at_300_K_per_cm3": 1.3e+21, "conduction_bottom_at": "zone-boundary point k = (0, 0, 0.5)", "distance_to_the_next_conduction_band_eV": 0.04, "hole_mass_mₑ": 2.5, "hole_masses_by_direction_mₑ": {"along a": 1.2, "along c": 3.3, "along b": 26}, "hole_density_of_states_mass_mₑ": 5.6, "effective_density_of_valence_states_at_300_K_per_cm3": 3.3e+20, "valence_top_at": "zone-boundary point k = (0.5, 0.5, 0)", "distance_to_the_next_valence_band_eV": 0.67}, "structure": {"cell": {"a": 6.342, "b": 6.722, "c": 6.261}, "sites": [["Li", "4k", 0, 0, 0.2315], ["Zn", "2b", 0.5, 0, 0], ["Pd", "2c", 0.5, 0, 0.5], ["F", "4g", 0.2023, 0, 0], ["F", "4h", 0.1989, 0, 0.5], ["F", "8n", 0, 0.3082, 0.272]], "relaxed_in": "r²SCAN", "starting_structure": "a calculated one from the Alexandria database"}, "ground_state": {"method": "r²SCAN", "program": "dft", "energy_above_hull_meV_per_atom": 42, "magnetic_order": "none"}, "notes_on_the_results": {"notes": ["The gap of these bands, 1.70 eV, is well under HSE06's with spin–orbit coupling, 3.43, so their edges may be other states than the real ones, or have other shapes."], "on_the_method": {"known_error": "We have no test on bands as narrow as its electrons', whose masses depend strongly on the functional, and whose real carriers often hop as small polarons."}}, "run_times": {"this_property": ["r²SCAN single point with band energies, 2 runs (12 atoms, 72 k-points): 5 s (bands at 1 k-point) and 13 s (bands at 80 k-points) on 4 vCPUs (Intel Xeon).", "r²SCAN single point with band energies, 4 runs (12 atoms, 72 k-points): from 6 s (bands at 175 k-points) to 17 s (bands at 320 k-points) on 16 vCPUs (Intel Xeon), summing to 41 s.", "BoltzTraP2, band interpolation and Boltzmann transport (12 atoms, 3 bands, 502 irreducible k-points): 4 s on 4 vCPUs (Intel Xeon).", "Together these used 12 vCPU-minutes."]}}